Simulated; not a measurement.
{"formula": "Li2Rh2US6", "space_group": "C2/m", "property": "refractive index and optical absorption", "method": {"name": "r²SCAN by independent particles, moved to HSE06's gap, without excitons, local fields, phonons or spin–orbit coupling", "program": "dft", "known_error": "We have no test on magnets, and in our tests on 54 other crystals with direct gaps over 1.2 eV, it missed the refractive index measured below the gap by 3% on average."}, "notes": ["Spin–orbit coupling, which is left out, splits a partly filled f shell, and may change the gap and this spectrum markedly.", "The onsets share the error of HSE06's gap. We have no test on such magnets, and in our tests on four magnetic dioxides of actinides HSE06 missed the measured gap by 0.3 eV on average.", "The remaining notes are on the crystal's structure and ground state.", "A partly filled 5f shell has several states in r²SCAN, and a calculation can end in one that is up to 0.1 eV per atom above the lowest, with another gap and another ranking of the magnetic orders.", "The ground state's moments on uranium are the spins alone, without the orbital moments that spin–orbit coupling brings. The real moments on uranium, and their order, may be quite different, or they may vanish.", "r²SCAN puts the filled 5f levels of uranium too high and the empty ones too low, so the real gap may be much wider than r²SCAN's.", "The ground state's two gaps alone don't show whether spin–orbit coupling has inverted the bands.", "r²SCAN can choose the wrong magnetic order, or give one to a crystal that really has none."], "caution": "Some of these results are doubtful; see the notes after them.", "values": {"refractive_index_at_long_wavelengths": 2.9, "electronic_permittivity": 8.42, "refractive_index_at_589_nm": 3.34, "refractive_index_at_589_nm_by_polarisation": {"nearly perpendicular to the ab plane": 2.71, "at 4° from b": 3.4, "at 5° from a": 3.81}, "birefringence_at_long_wavelengths": 0.504, "birefringence_at_589_nm": 1.102, "abbe_number": null, "onset_of_direct_absorption_at_1_per_μm_eV": 1.85, "onset_above_band_gap_eV": 0.06, "onset_of_direct_absorption_at_10_per_μm_eV": 2.28, "direct_absorption_at_589_nm_per_μm": 3.5, "efficiency_of_an_ideal_solar_cell_0.5_μm_thick_by_direct_absorption_percent": 25.0}, "structure": {"cell": {"a": 6.029, "b": 10.755, "c": 6.587, "beta": 108.33}, "sites": [["Li", "4g", 0, 0.163, 0], ["Rh", "4h", 0, 0.3345, 0.5], ["U", "2c", 0, 0, 0.5], ["S", "4i", 0.2869, 0, 0.2668], ["S", "8j", 0.2427, 0.3135, 0.2727]], "relaxed_in": "r²SCAN", "starting_structure": "a calculated one from the Alexandria database"}, "ground_state": {"method": "r²SCAN", "program": "dft", "energy_above_hull_meV_per_atom": 15, "magnetic_order": "antiferromagnetic"}, "notes_on_the_results": {"notes": ["Every transition is moved up by 1.44 eV, which makes the least direct gap 1.81 eV, as in HSE06. That is also its band gap, to within 0.02 eV.", "The transition across r²SCAN's least direct gap is forbidden or nearly so: its Kane energy 2|p|²/m is under 0.01 eV. The first transition at that point whose mean Kane energy is 1 eV or more lies 2.89 eV higher.", "Some polarisation reaches 1 per μm at 1.82 eV, and at 1.91 eV all of them do, a spread of 0.08 eV. The first polarisation lies at 34° from b and the last at 45° from a, 78° apart.", "Up to 9 eV, the mean ε₂, smoothed by 0.1 eV, has peaks of 13 at 4.9 eV and 5.5 at 7.6 eV.", "Light of 589 nm lies above the direct gap, so the index there is the real part of a complex one, which we haven't tested and which can change fast with the wavelength. The mean index doesn't rise from 656 nm to 486, where it is 3.35 and 3.23, so it has no Abbe number.", "Sunlight (AM1.5G) offers 19.9 mA/cm² above the band gap of 1.79 eV, of which a film 500 nm thick on a mirror, with no reflection at its front, absorbs 18.3. With only the radiative loss of a perfect absorber with that gap, a film's efficiency would be 25.0%. That is as uncertain as the absorption near the edge.", "The shift exceeds the gap that it corrects, so the strength of the absorption near the edge is uncertain. Where that absorption is strong, the index is uncertain too, even at long wavelengths. In a magnet one shift for all transitions is crude, and those within an ion's own shell, which colour many such crystals, are missing. With uranium, spin–orbit coupling could lower the edge by anything from almost nothing to about 1.2 eV, and no value from this spectrum is corrected for that. If p, d or f levels of uranium form a band edge, spin–orbit coupling mixes them, which can brighten a weak or forbidden transition, though not one that parity forbids, and can shrink the spread between polarisations. r²SCAN misplaces the f levels of uranium, so the transitions from or to them are unreliable."]}, "run_times": {"this_property": ["HSE06 single point with band energies, 2 runs (22 atoms, 18 k-points, bands at 9 k-points, spin-polarised): 20 to 24 min each on 16 vCPUs (Intel Xeon).", "PBEsol+U single point, 2 runs (22 atoms, 8 k-points, spin-polarised): 28 s to 4.8 min each on 4 vCPUs (Intel Xeon).", "PBEsol+U search for the lowest filling of the orbitals (22 atoms, 8 k-points, spin-polarised, light settings): 5.4 min on 4 vCPUs (Intel Xeon).", "r²SCAN single point with independent-particle optics, 2 runs (22 atoms, 224 k-points, spin-polarised): 15 min (1 k-point for the optics, 71 empty bands) and 2.5 h (124 empty bands, k·p interpolation between the k-points) on 16 vCPUs (Intel Xeon).", "r²SCAN single point with independent-particle optics, with its SCF unconverged (22 atoms, 224 k-points, 1 k-point for the optics, 71 empty bands, spin-polarised): 23 min on 16 vCPUs (Intel Xeon).", "Together these used 62 vCPU-hours."]}}